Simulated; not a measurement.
{"series": "Ions by the loss of L from AlHL (L neutral), in the gas", "what_changes": "the ligand L", "about": "These values are gathered from the members' own records, and the series may have further members that aren't given here. A pair of members is compared in the methods that have both. The methods disagree on it if two put it in opposite orders, each by more than any stated margin, and it's otherwise too close to tell if one is within that margin. Signs are counted likewise. A percentage is null where the mean size is within the margin. Agreement between methods doesn't show that they're right.", "quantities": [{"quantity": "the threshold at 0 K of dissociative ionisation, in eV", "methods_and_checks": ["A threshold is the least energy that an electron has to bring for the parts at rest, with no barrier or resonance calculated, and a negative one means that the step gives out energy. Single points in PySCF, in a triple-zeta basis with diffuse functions (quadruple zeta for CCSD(T)), on ωB97X-D3(BJ) structures, with a shared spin–orbit shift and, unless the value is vertical, zero-point energy. A member may never have been made. Each ion has the lowest form that any start reached. Other isomers weren't searched for, and may lie lower. The check that follows covers only the members that are marked as within it. On 16 measured thresholds of dissociative ionisation (of halomethanes, three hydrides and three carbonyls), ωB97M-V is off by a mean of 0.25 eV (2.1%), which passes the limit of 3% that was set beforehand, as do its trends."], "members": [{"member": "e⁻ + AlH(PH3) → AlH⁺ + PH3 + 2 e⁻ (L = PH3, phosphine)", "ωB97M-V": 8.39, "PBE0-D3(BJ)": 8.49, "r²SCAN-D4": 8.38, "B2GP-PLYP-D3(BJ)": 8.36, "CCSD(T)": 8.5}, {"member": "e⁻ + AlH(AsH3) → AlH⁺ + AsH3 + 2 e⁻ (L = AsH3, arsine)", "ωB97M-V": 8.34, "PBE0-D3(BJ)": 8.41, "r²SCAN-D4": 8.28, "B2GP-PLYP-D3(BJ)": 8.31, "CCSD(T)": 8.43}, {"member": "e⁻ + AlH(NH3) → AlH⁺ + NH3 + 2 e⁻ (L = NH3, ammine)", "ωB97M-V": 8.69, "PBE0-D3(BJ)": 8.71, "r²SCAN-D4": 8.62, "B2GP-PLYP-D3(BJ)": 8.6, "CCSD(T)": 8.8}, {"member": "e⁻ + AlH(NMe3) → AlH⁺ + NMe3 + 2 e⁻ (L = NMe3, trimethylamine)", "ωB97M-V": 8.87, "PBE0-D3(BJ)": 8.88, "r²SCAN-D4": 8.8, "B2GP-PLYP-D3(BJ)": 8.83, "CCSD(T)": 9.04}, {"member": "e⁻ + AlH(NEtMe2) → AlH⁺ + NEtMe2 + 2 e⁻ (L = NEtMe2, ethyldimethylamine)", "ωB97M-V": 8.89, "PBE0-D3(BJ)": 8.91, "r²SCAN-D4": 8.81, "B2GP-PLYP-D3(BJ)": 8.84, "CCSD(T)": 9.05}, {"member": "e⁻ + AlH(OH2) → AlH⁺ + H2O + 2 e⁻ (L = OH2, aqua)", "note": "AlH(OH2) keeps 1 imaginary mode, of up to 111i cm⁻¹, which pushing the atoms that way didn't remove.", "ωB97M-V": 8.56, "PBE0-D3(BJ)": 8.53, "r²SCAN-D4": 8.45, "B2GP-PLYP-D3(BJ)": 8.46, "CCSD(T)": 8.65}], "agreement": {"margin": 0.05, "all methods": {"on_each_member's_sign": {"agree": 6, "disagree": 0}, "on_each_pair's_order": {"agree": 12, "disagree": 0, "too_close_to_tell": 3}}, "PBE0-D3(BJ) against ωB97M-V": {"on_each_member's_sign": {"agree": 6, "disagree": 0}, "on_each_pair's_order": {"agree": 12, "disagree": 0, "too_close_to_tell": 3}, "mean_difference": 0.0317, "mean_absolute_difference_as_percent_of_the_mean_size": 0.5, "mean_absolute_difference_in_changes_between_members_as_percent_of_their_mean_size": 19.2}, "r²SCAN-D4 against ωB97M-V": {"on_each_member's_sign": {"agree": 6, "disagree": 0}, "on_each_pair's_order": {"agree": 13, "disagree": 0, "too_close_to_tell": 2}, "mean_difference": -0.0667, "mean_absolute_difference_as_percent_of_the_mean_size": 0.8, "mean_absolute_difference_in_changes_between_members_as_percent_of_their_mean_size": 13.0}, "B2GP-PLYP-D3(BJ) against ωB97M-V": {"on_each_member's_sign": {"agree": 6, "disagree": 0}, "on_each_pair's_order": {"agree": 13, "disagree": 0, "too_close_to_tell": 2}, "mean_difference": -0.0567, "mean_absolute_difference_as_percent_of_the_mean_size": 0.7, "mean_absolute_difference_in_changes_between_members_as_percent_of_their_mean_size": 12.5}, "CCSD(T) against ωB97M-V": {"on_each_member's_sign": {"agree": 6, "disagree": 0}, "on_each_pair's_order": {"agree": 13, "disagree": 0, "too_close_to_tell": 2}, "mean_difference": 0.122, "mean_absolute_difference_as_percent_of_the_mean_size": 1.4, "mean_absolute_difference_in_changes_between_members_as_percent_of_their_mean_size": 14.1}}}, {"quantity": "the threshold at 0 K of dissociative attachment, with the electron on what remains, in eV", "methods_and_checks": ["A threshold is the least energy that an electron has to bring for the parts at rest, with no barrier or resonance calculated, and a negative one means that the step gives out energy. Single points in PySCF, in a triple-zeta basis with diffuse functions (quadruple zeta for CCSD(T)), on ωB97X-D3(BJ) structures, with a shared spin–orbit shift and, unless the value is vertical, zero-point energy. A member may never have been made. Each ion has the lowest form that any start reached. Other isomers weren't searched for, and may lie lower. Thresholds of attachment aren't checked against measurements."], "members": [{"member": "e⁻ + AlH(PH3) → AlH⁻ + PH3 (L = PH3, phosphine)", "ωB97M-V": 0.14, "PBE0-D3(BJ)": 0.04, "r²SCAN-D4": -0.05, "B2GP-PLYP-D3(BJ)": 0.13, "CCSD(T)": 0.01}, {"member": "e⁻ + AlH(AsH3) → AlH⁻ + AsH3 (L = AsH3, arsine)", "ωB97M-V": 0.09, "PBE0-D3(BJ)": -0.04, "r²SCAN-D4": -0.16, "B2GP-PLYP-D3(BJ)": 0.08, "CCSD(T)": -0.06}, {"member": "e⁻ + AlH(NH3) → AlH⁻ + NH3 (L = NH3, ammine)", "ωB97M-V": 0.43, "PBE0-D3(BJ)": 0.26, "r²SCAN-D4": 0.18, "B2GP-PLYP-D3(BJ)": 0.38, "CCSD(T)": 0.31}, {"member": "e⁻ + AlH(NMe3) → AlH⁻ + NMe3 (L = NMe3, trimethylamine)", "ωB97M-V": 0.62, "PBE0-D3(BJ)": 0.43, "r²SCAN-D4": 0.36, "B2GP-PLYP-D3(BJ)": 0.61, "CCSD(T)": 0.55}, {"member": "e⁻ + AlH(NEtMe2) → AlH⁻ + NEtMe2 (L = NEtMe2, ethyldimethylamine)", "ωB97M-V": 0.64, "PBE0-D3(BJ)": 0.45, "r²SCAN-D4": 0.38, "B2GP-PLYP-D3(BJ)": 0.62, "CCSD(T)": 0.55}, {"member": "e⁻ + AlH(OH2) → AlH⁻ + H2O (L = OH2, aqua)", "note": "AlH(OH2) keeps 1 imaginary mode, of up to 111i cm⁻¹, which pushing the atoms that way didn't remove.", "ωB97M-V": 0.31, "PBE0-D3(BJ)": 0.08, "r²SCAN-D4": 0.01, "B2GP-PLYP-D3(BJ)": 0.23, "CCSD(T)": 0.16}], "agreement": {"margin": 0.05, "all methods": {"on_each_member's_sign": {"agree": 3, "disagree": 1, "too_close_to_tell": 2}, "on_each_pair's_order": {"agree": 12, "disagree": 0, "too_close_to_tell": 3}}, "PBE0-D3(BJ) against ωB97M-V": {"on_each_member's_sign": {"agree": 4, "disagree": 0, "too_close_to_tell": 2}, "on_each_pair's_order": {"agree": 12, "disagree": 0, "too_close_to_tell": 3}, "mean_difference": -0.168, "mean_absolute_difference_as_percent_of_the_mean_size": 45.3, "mean_absolute_difference_in_changes_between_members_as_percent_of_their_mean_size": 19.7}, "r²SCAN-D4 against ωB97M-V": {"on_each_member's_sign": {"agree": 3, "disagree": 1, "too_close_to_tell": 2}, "on_each_pair's_order": {"agree": 13, "disagree": 0, "too_close_to_tell": 2}, "mean_difference": -0.252, "mean_absolute_difference_as_percent_of_the_mean_size": 67.7, "mean_absolute_difference_in_changes_between_members_as_percent_of_their_mean_size": 13.7}, "B2GP-PLYP-D3(BJ) against ωB97M-V": {"on_each_member's_sign": {"agree": 6, "disagree": 0}, "on_each_pair's_order": {"agree": 13, "disagree": 0, "too_close_to_tell": 2}, "mean_difference": -0.03, "mean_absolute_difference_as_percent_of_the_mean_size": 8.1, "mean_absolute_difference_in_changes_between_members_as_percent_of_their_mean_size": 11.1}, "CCSD(T) against ωB97M-V": {"on_each_member's_sign": {"agree": 4, "disagree": 1, "too_close_to_tell": 1}, "on_each_pair's_order": {"agree": 13, "disagree": 0, "too_close_to_tell": 2}, "mean_difference": -0.118, "mean_absolute_difference_as_percent_of_the_mean_size": 31.8, "mean_absolute_difference_in_changes_between_members_as_percent_of_their_mean_size": 13.7}}}]}